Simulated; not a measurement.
{"formula": "CdSnAsP", "space_group": "R3m", "property": "electric field gradients and quadrupole couplings", "method": {"name": "r²SCAN+rVV10", "program": "dft", "known_error": "In our tests on 74 crystals, 83 quadrupole couplings of various elements lay typically 10% from the measured ones, and within 25% four times in five, though small ones can be far off."}, "notes": ["The gradients are for atoms at rest. Vzz is the tensor's principal value of largest size. A coupling is the size of eQVzz/h, for the isotope's tabulated quadrupole moment Q (Stone, IAEA, INDC(NDS)-0833, 2021).", "Spin–orbit coupling is left out, which can move the gradients at and beside Sn. In our tests it moved some heavy elements' by next to nothing, and Bi's in Bi₂Se₃ by over half."], "caution": "Some of these results are doubtful; see the notes after them.", "structure": {"cell": {"a": 4.238, "c": 20.658}, "sites": [["Cd", "3a", 0, 0, 0], ["Sn", "3a", 0, 0, 0.4784], ["As", "3a", 0, 0, 0.8662], ["P", "3a", 0, 0, 0.3597]], "relaxed_in": "r²SCAN+rVV10", "starting_structure": "a calculated one from the Alexandria database"}, "values": {"sites": {"Cd": {"Vzz_1e21_V_per_m2": 15.1, "asymmetry": 0.0}, "Sn": {"Vzz_1e21_V_per_m2": -12.7, "asymmetry": 0.0}, "As": {"Vzz_1e21_V_per_m2": -12.0, "asymmetry": 0.0, "Vzz_axis": "along c (towards a neighbouring Cd)", "isotope": "75As", "quadrupole_coupling_size_MHz": 90.4, "highest_NQR_line_MHz": 45.2}, "P": {"Vzz_1e21_V_per_m2": 7.72, "asymmetry": 0.0}}}, "ground_state": {"method": "r²SCAN+rVV10", "program": "dft", "energy_above_hull_meV_per_atom": 48, "magnetic_order": "none"}, "notes_on_the_results": {"notes": ["By Löwdin's projections, As's p orbital along the axis of Vzz holds 1.44 electrons, and the two across it 1.15 each on average. These counts move charge from anions to cations, so they compare only between sites with like neighbours, and to about 0.03 electron. In our tests such counts followed large changes of a gradient, but not always those of about 10%.", "At Cd, Sn and P, a coarser mesh of k-points may change the gradient by up to a quarter, or by 0.04 × 10²¹ V/m² where it is small.", "The remaining notes are on the crystal's structure and ground state.", "Another structure of this formula, one from OQMD in space group Cc, lies 46 meV per atom below the crystal.", "The ground state's bands, in r²SCAN+rVV10, touch or overlap only slightly, and that functional can close a real gap."]}, "run_times": {"this_property": ["r²SCAN+rVV10 single point with electric field gradients, 2 runs (4 atoms): 16 s (4,000 k-points) and 23 s (10,584 k-points) on 16 vCPUs (AMD EPYC).", "r²SCAN+rVV10 single point (4 atoms, 2,048 k-points): 34 s on 4 vCPUs (AMD EPYC).", "Together these used 13 vCPU-minutes."]}}